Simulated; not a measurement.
{"material": "amorphous Ge₀.₈B₀.₂O₁.₉ on GaN", "family": "amorphous insulators on GaN and silicon carbide", "design": {"channel": "GaN", "host": "Ge", "guest": "B", "share": 0.2, "nitrogen": 0}, "what": "band alignment of amorphous Ge₀.₈B₀.₂O₁.₉ on GaN(0001)", "method": "The line-up is the mean of 10 stacks in r²SCAN, and the insulator's edges are the median of 6 vibrating cells in dielectric-dependent PBE0. All were quenched with the learned potential PET-MAD. The channel's edges are HSE06's, with spin–orbit coupling. The code is our DFT code, but for the channel's lattice and spin–orbit shift and the permittivity, which are VASP's. The interfaces are abrupt, with no interlayer. A stack has a gap if r²SCAN gives it over 0.3 eV at its one k-point. The others are averaged in, and the barriers are unsound if they are the majority. The optical permittivity is from r²SCAN in VASP.", "check_against_measurements": {"summary": "Barriers for holes were compared with 18 photoemission values from three groups, mostly of simple oxides on GaN. A change of insulator within one group's values was 0.63 eV off, against 1.03 eV for predicting no change, but among the metal oxides alone it was hardly better than predicting no change. Barriers for electrons failed the same check (1.6 eV off, no better than no change), and oxynitrides, the interface's own dipole and the other properties are unchecked.", "properties": {"barrier for holes": {"bar": "missed, with an error in a change of 0.63 eV, where 0.5 was allowed and predicting no change gives 1.03", "least_change_taken_as_resolved": "0.65 eV"}}, "failed": {"barrier for electrons": "an error in a change of 1.63 eV, against a bar of 0.50 and 1.60 for predicting no change"}}, "known_limit": "Against 12 measured cases on GaN and SiC, ten of this method's conduction edges were within about 0.8 eV, as often high as low. MgO's was about 3 eV too low, and that of an oxide of Al and Ti 1.5 eV too high. So a change in the barrier for electrons between insulators was no better than predicting none.", "caveats": ["By our own rule, a cell is partly crystallised if its cations' strongest Bragg peak is over half a perfect crystal's. Glassy ones have 0.15 to 0.4 of it, and some lie between.", "The hybrid's gaps of these glasses can miss those of real films by about 2 eV either way. Silica's is 9.9 eV against a measured 8.9 (Afanas'ev and Stesmans, 2000), and MgO's barriers on GaN are 2.3 eV for holes and 0.1 for electrons, against a measured 1.2 and 2.8 (Supardan and colleagues, 2019)."], "percent_of_stacks_with_a_gap": 100.0, "channel_gap_ev": 3.154, "values": {"electron_barrier_ev": 1.61, "hole_barrier_ev": 2.565, "insulator_gap_ev": 7.329, "density_g_cm3": 3.27, "optical_permittivity": 2.429}, "standard_errors_of_sampling": {"electron_barrier_ev": 0.158, "hole_barrier_ev": 0.158, "insulator_gap_ev": 0.126, "density_g_cm3": 0.049, "optical_permittivity": 0.02}, "partly_crystallised_but_counted_with_the_rest": {"stacks": "0 of 10", "cells_of_the_glass": "0 of 6"}, "definitions": "The barrier for holes is the channel's valence edge less the insulator's, and that for electrons is the insulator's conduction edge less the channel's. By our own rule, the glass's valence edge passes over one filled level for every 20 anions, which in oxides usually puts it 0.2 to 0.7 eV under the highest, and with nitrogen can put it further. Its conduction edge passes over up to as many empty levels that are spread over fewer than ten atoms.", "run_times": ["r²SCAN and HSE06 on the channel's crystal in our DFT code (4 atoms): 11 s on 16 vCPUs (Intel Xeon).", "melt, quench and vibrations of the glass with PET-MAD, 6 runs (116 atoms): 2,607 to 2,742 s each on 4 vCPUs (AMD EPYC).", "r²SCAN relaxation of the glass in our DFT code, 6 runs (116 atoms): 144 to 982 s each on 16 vCPUs (AMD EPYC, Intel Xeon).", "levels of the glass in our DFT code, once with HSE06 and twice with dielectric-dependent PBE0, 6 runs (116 atoms): 396 to 903 s each on 16 vCPUs (AMD EPYC, Intel Xeon).", "melt and quench of the insulator on the channel with PET-MAD, 10 runs (293 atoms): 1,197 to 1,933 s each on 16 vCPUs (AMD EPYC).", "r²SCAN relaxation of the stack in our DFT code, 10 runs (383 atoms): 331 to 1,830 s each on 16 vCPUs (AMD EPYC, Intel Xeon)."]}